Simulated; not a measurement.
{"formula": "CsPb2IF4", "space_group": "P4/mmm", "property": "refractive index and optical absorption", "method": {"name": "r²SCAN with spin–orbit coupling, by independent particles, with the shift that would give HSE06's gap without the coupling, and without excitons, local fields or phonons", "program": "dft", "known_error": "In our tests it missed 15 measured gaps of compounds of Tl, Pb or Bi by 0.4 eV on average, mostly too low, and eight refractive indices were 4% too high."}, "notes": ["Each transition is smeared by 0.1 eV, which limits how well an onset is placed.", "In our tests on five halides of Tl or Pb, HSE06's gap with the coupling was 0.4 to 1.0 eV narrower than the measured one.", "The remaining notes are on the crystal's structure and ground state.", "Without spin–orbit coupling, the gap in r²SCAN of a halide of Tl or Pb is typically about 10% too narrow.", "With spin–orbit coupling a gap in r²SCAN is usually too narrow, so it needn't be nearer the real one than the gap without."], "structure": {"cell": {"a": 4.19, "c": 10.954}, "sites": [["Cs", "1a", 0, 0, 0], ["Pb", "2h", 0.5, 0.5, 0.2993], ["I", "1b", 0, 0, 0.5], ["F", "4i", 0, 0.5, 0.1959]], "relaxed_in": "r²SCAN", "starting_structure": "a calculated one from the Alexandria database"}, "values": {"refractive_index_at_long_wavelengths": 2.0, "electronic_permittivity": 4.0, "refractive_index_at_589_nm": 2.1, "refractive_index_at_589_nm_by_polarisation": {"across c": 2.14, "along c": 2.01}, "birefringence_at_long_wavelengths": 0.093, "birefringence_at_589_nm": 0.128, "abbe_number": 12, "onset_of_direct_absorption_at_1_per_μm_eV": 3.0, "onset_above_band_gap_eV": 0.21, "onset_of_direct_absorption_at_10_per_μm_eV": 3.94, "direct_absorption_at_589_nm_per_μm": 0, "efficiency_of_an_ideal_solar_cell_0.5_μm_thick_by_direct_absorption_percent": 4.2}, "ground_state": {"method": "r²SCAN", "program": "dft", "energy_above_hull_meV_per_atom": 35, "magnetic_order": "none"}, "notes_on_the_results": {"notes": ["Every transition is moved up by 0.52 eV, which without the coupling would make the least direct gap 3.54 eV, as in HSE06. The coupling narrows r²SCAN's least direct gap by 0.58 eV, to 2.45 eV, which the shift makes 2.97 eV. It narrows r²SCAN's band gap by 0.37 eV, and the same change turns the 3.16 eV in HSE06 into 2.79 eV.", "Some polarisation reaches 1 per μm at 2.98 eV, and at 3.40 eV all of them do, a spread of 0.43 eV. By axis, it is first reached at 2.98 eV across c and 3.40 eV along c.", "Up to 10 eV, the mean ε₂, smoothed by 0.1 eV, has peaks of 5.2 at 4.6 eV, 4.2 at 5.6 eV, 4.2 at 6.7 eV and 4.5 at 7.3 eV.", "Sunlight (AM1.5G) offers 3.2 mA/cm² above the band gap of 2.79 eV, of which a film 500 nm thick on a mirror, with no reflection at its front, absorbs 1.8 by direct transitions. With only the radiative loss of a perfect absorber with that gap, a film's efficiency would be 4.2%.", "Without the coupling, by the same functional and shift, absorption would reach 1 per μm at 3.54 eV, which is 0.38 eV above its band gap of 3.16 eV; the spread between polarisations would be 0.29 eV; the index at 589 nm would be 2.03; the Abbe number would be 17.4; a film's efficiency would be 0.9%."]}, "run_times": {"this_property": ["r²SCAN single point, 2 runs (8 atoms): 8 s (64 k-points) and 11 s (196 k-points) on 4 vCPUs (Intel Xeon).", "HSE06 single point (8 atoms, 64 k-points): 18 s on 16 vCPUs (Intel Xeon).", "r²SCAN+SOC single point with band energies (8 atoms, 64 k-points, with a search for the band edges over many further k-points): 13 s on 16 vCPUs (Intel Xeon).", "r²SCAN+SOC single point with independent-particle optics (8 atoms, 147 k-points, 18,375-point k-mesh for the optics, 154 bands): 17 min on 16 vCPUs (Intel Xeon).", "r²SCAN single point with independent-particle optics (8 atoms, 147 k-points, 18,375-point k-mesh for the optics, 77 bands): 2.3 min on 16 vCPUs (Intel Xeon).", "r²SCAN single point with independent-particle optics (8 atoms, 100 k-points, 50-point k-mesh for the optics, 77 bands, k·p interpolation between the k-points): 50 s on 4 vCPUs (Intel Xeon).", "Together these used 5.4 vCPU-hours."]}}